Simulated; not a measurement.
{"formula": "SrLaAuSe3", "space_group": "Cmcm", "property": "phonon spectrum", "method": {"name": "harmonic phonons by finite displacements in r²SCAN+rVV10", "program": "Our DFT code for the forces and phonopy 4.13 for the interpolation, with our own scripts for the force constants and sums", "known_error": "In our tests of r²SCAN, 11 of 136 crystals with a measured structure had an imaginary mode, and in 7 crystals whose lowest mode was at 20i to 73i cm⁻¹, VASP's lay within 9 cm⁻¹ of it."}, "notes": ["The force constants are from frozen waves at 6 distinct wavevectors, on a superlattice that is at least 8 Å across.", "The LO–TO splitting is from Born charges and ε∞ found by perturbation theory in our DFT code with r²SCAN.", "The optical frequencies at Γ are without the shift of the longitudinal modes.", "The zone's boundary is listed only where a wave doubles the cell.", "The dispersion's lines are in the reciprocal axes of the conventional cell, and run from Γ up to the wave that doubles the primitive cell. A point with * is interpolated, which is least sure for the lowest branches, and can make a real mode imaginary. At ζ = 0 the longitudinal modes have their shift for that direction. On a superlattice under 10 Å across, a low mode with * can be off by half or more, as one was in our test of HfVGe.", "A negative frequency is an imaginary one.", "Wavevectors q are in the reciprocal axes of the conventional cell. After ≡ comes the shortest equivalent one.", "The values leave out spin–orbit coupling.", "The remaining notes are on the crystal's structure and ground state.", "The gap in r²SCAN+rVV10 is typically 20 to 30% too narrow, by our tests."], "caution": "Some of these results are doubtful; see the notes after them.", "structure": {"cell": {"a": 4.232, "b": 13.794, "c": 11.022}, "sites": [["Sr", "4c", 0, 0.2445, 0.25], ["La", "4a", 0, 0, 0], ["Au", "4c", 0, 0.5301, 0.25], ["Se", "4c", 0, 0.9097, 0.25], ["Se", "8f", 0, 0.3521, 0.5657]], "relaxed_in": "r²SCAN+rVV10", "starting_structure": "a calculated one from the Alexandria database"}, "values": {"has_imaginary_modes": true, "most_imaginary_frequency_cm-1": -16, "most_imaginary_at": "q = (1, 0, 0) ≡ (0, 1, 0)", "highest_frequency_cm-1": 197, "optical_frequencies_at_gamma_cm-1": [21, 23, 41, 44, 49, 54, 56, 59, 64, 74, 92, 94, 96, 112, 116, 117, 123, 126, 128, 130, 133, 134, 134, 143, 151, 152, 157, 157, 166, 171, 172, 175, 179], "highest_longitudinal_frequency_at_gamma_cm-1": 197, "frequencies_at_zone_boundary_cm-1": {"q = (1, 0, 0) ≡ (0, 1, 0)": [-16, 15, 23, 36, 41, 43, 45, 46, 56, 56, 63, 66, 78, 82, 84, 103, 107, 112, 114, 124, 124, 128, 132, 136, 141, 142, 143, 149, 150, 154, 158, 164, 172, 179, 184, 194], "q = (0, 0, 1/2)": [19, 19, 19, 19, 35, 35, 40, 40, 53, 53, 75, 75, 85, 85, 92, 92, 107, 107, 119, 119, 129, 129, 133, 133, 137, 137, 150, 150, 158, 158, 168, 168, 176, 176, 184, 184], "q = (1, 0, 1/2) ≡ (0, 1, 1/2)": [19, 19, 35, 35, 42, 42, 48, 48, 50, 50, 73, 73, 80, 80, 87, 87, 113, 113, 113, 113, 124, 124, 135, 135, 142, 142, 145, 145, 150, 150, 166, 166, 178, 178, 188, 188], "q = (1/2, 1/2, 0)": [37, 38, 39, 42, 45, 46, 56, 62, 63, 70, 79, 86, 89, 93, 94, 102, 118, 122, 129, 132, 134, 136, 137, 139, 143, 147, 155, 156, 158, 161, 161, 163, 169, 171, 173, 176], "q = (1/2, 1/2, 1/2)": [38, 38, 40, 40, 46, 46, 63, 63, 70, 70, 84, 84, 89, 89, 95, 95, 118, 118, 127, 127, 137, 137, 139, 139, 148, 148, 157, 157, 158, 158, 163, 163, 171, 171, 174, 174]}, "dispersion_cm-1": {"(ζ, 0, 0)": {"ζ = 0": [0, 0, 0, 23, 23, 41, 44, 49, 54, 56, 59, 64, 74, 92, 94, 96, 112, 116, 117, 123, 126, 128, 131, 133, 133, 143, 151, 152, 157, 157, 166, 171, 172, 175, 179, 194], "ζ = 1/2*": [38, 38, 39, 42, 45, 46, 56, 62, 63, 70, 79, 87, 87, 93, 95, 101, 118, 124, 128, 131, 135, 136, 137, 139, 142, 147, 155, 156, 160, 161, 161, 161, 169, 171, 172, 177], "ζ = 1": [-16, 15, 23, 36, 41, 43, 45, 46, 56, 56, 63, 66, 78, 82, 84, 103, 107, 112, 114, 124, 124, 128, 132, 136, 141, 142, 143, 149, 150, 154, 158, 164, 172, 179, 184, 194]}, "(0, ζ, 0)": {"ζ = 0": [0, 0, 0, 21, 23, 41, 44, 49, 54, 56, 59, 64, 74, 92, 94, 96, 116, 116, 123, 126, 128, 128, 130, 133, 133, 134, 143, 151, 152, 157, 166, 169, 171, 174, 179, 197], "ζ = 1/2*": [1, 16, 22, 30, 35, 37, 42, 48, 55, 56, 61, 65, 75, 83, 88, 102, 115, 118, 119, 123, 126, 129, 130, 132, 139, 139, 142, 148, 150, 156, 164, 165, 173, 179, 179, 195], "ζ = 1": [-16, 15, 23, 36, 41, 43, 45, 46, 56, 56, 63, 66, 78, 82, 84, 103, 107, 112, 114, 124, 124, 128, 132, 136, 141, 142, 143, 149, 150, 154, 158, 164, 172, 179, 184, 194]}, "(0, 0, ζ)": {"ζ = 0": [0, 0, 0, 21, 23, 44, 44, 49, 54, 56, 59, 64, 74, 92, 94, 100, 112, 116, 117, 123, 126, 130, 133, 133, 134, 143, 147, 152, 157, 157, 165, 171, 172, 175, 179, 191], "ζ = 1/4*": [7, 13, 22, 24, 24, 34, 47, 47, 51, 55, 62, 71, 78, 90, 92, 103, 108, 111, 117, 122, 127, 130, 133, 134, 135, 140, 148, 154, 154, 159, 166, 170, 174, 178, 178, 189], "ζ = 1/2": [19, 19, 19, 19, 35, 35, 40, 40, 53, 53, 75, 75, 85, 85, 92, 92, 107, 107, 119, 119, 129, 129, 133, 133, 137, 137, 150, 150, 158, 158, 168, 168, 176, 176, 184, 184]}}, "density_of_states": {"bin_width_cm-1": 10, "percent_of_modes": [0, 1, 3, 8, 7, 5, 5, 4, 5, 5, 4, 5, 7, 9, 7, 9, 8, 6, 2, 0], "percent_imaginary": "<0.1"}, "mean_frequency_cm-1": null, "zero_point_energy_meV_per_atom": null, "vibrational_entropy_J_per_K_mol_atoms": null, "isochoric_heat_capacity_J_per_K_mol_atoms": null}, "ground_state": {"method": "r²SCAN+rVV10", "program": "our DFT code", "energy_above_hull_meV_per_atom": 69, "magnetic_order": "none"}, "notes_on_the_results": {"notes": ["There are imaginary modes at 1 of the 6 wavevectors that were calculated. The lowest calculated mode is 16i cm⁻¹ at the zone-boundary point q = (1, 0, 0) ≡ (0, 1, 0). It has 36% of its kinetic energy on Se, 32% on Sr and 23% on La, and moves the atoms mostly along c. Sr moves furthest. So the crystal would probably distort at 0 K, unless zero-point motion prevents it. Heat can make such a structure stable, which harmonic phonons can't show.", "The sums over the modes don't count as values, since they need every mode to be real. With every imaginary mode taken as a real one of the same size, the sums over the zone give a mean frequency of 109 cm⁻¹, a zero-point energy of 20.2 meV per atom, and at 298 K an entropy of 44.8 and a heat capacity of 24.3 J/(K·mol of atoms)."]}, "run_times": {"this_property": ["Our DFT code, r²SCAN+rVV10 single point (12 atoms, 96 k-points): 27 s on 4 vCPUs (AMD EPYC).", "Our DFT code, r²SCAN+rVV10 single point, 55 runs: from 15 s (12 atoms, 96 k-points) to 54 s (24 atoms, 48 k-points) on 16 vCPUs (AMD EPYC), summing to 33 min.", "Our DFT code, r²SCAN DFPT permittivity and Born charges with their ground state (12 atoms, 81 k-points, further k-points of its own for the field's response): 43 s on 16 vCPUs (AMD EPYC).", "phonopy, phonon spectrum and thermal properties from given force constants (12 atoms): 3 s on 4 vCPUs (AMD EPYC).", "phonopy, phonon density of states from given force constants (12 atoms): 2 s on 4 vCPUs (AMD EPYC).", "phonopy, phonon dispersion from given force constants (12 atoms): 2 s on 4 vCPUs (AMD EPYC).", "Together these used 9.0 vCPU-hours."]}}